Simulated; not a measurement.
{"formula": "Zr6Co2Pd", "space_group": "Immm", "property": "magnetic ground state among collinear orders", "method": {"name": "r²SCAN", "program": "dft", "known_error": "On metals of V to Ni other than oxides and halides in our tests, it told rightly whether a magnet has a net moment or is an antiferromagnet in 82 of 96, made strong magnets' net moments 14% too large on average, and gave moments to 13 of 22 that have no magnetic order. Its competing phases and elements may have used any of our builds. Put on one zero, their energies agreed within 0.13 meV per atom in nine of ten, but about one magnetic run in fifty ended in another state."}, "notes": ["r²SCAN puts the magnetic metals Cr, Fe and Co too low in energy beside many of their compounds, so one that has been made can seem unstable, most of all where that element is among its competing phases."], "values": {"magnetic_order": "none", "kind_of_order_is_decided_in_this_method": true, "net_moment_μB_per_formula_unit": 0.0}, "structure": {"cell": {"a": 8.293, "b": 8.713, "c": 9.634}, "sites": [["Zr", "8l", 0, 0.3007, 0.225], ["Zr", "8m", 0.1976, 0, 0.1708], ["Zr", "8n", 0.3028, 0.3143, 0], ["Co", "4g", 0, 0.1546, 0], ["Co", "4i", 0, 0, 0.369], ["Pd", "2b", 0, 0.5, 0.5], ["Pd", "2d", 0.5, 0, 0.5]], "relaxed_in": "r²SCAN", "starting_structure": "a calculated one from the Alexandria database"}, "ground_state": {"method": "r²SCAN", "program": "dft", "energy_above_hull_meV_per_atom": 63}, "notes_on_the_results": {"notes": ["No lower state came from starting with parallel or opposed spins. The first, coarse run had moments, which died in the relaxation."]}}